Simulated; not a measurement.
{"property": "hyperfine couplings of a paramagnetic defect, as ESR and ENDOR would see them", "host": "silicon", "formula": "Si", "defect": "C on a site of Si next to an interstitial C", "symbol": "C_Si–C_i", "charge": 0, "spin_S": "1", "method": "Every coupling is calculated by DFT, and not measured, in the plane-wave PAW program VASP 6.6.1 (a patched build), with the tensors as in Szász, Hornos, Marsman and Gali (Phys. Rev. B 88, 075202). Each is under its method's name: the screened hybrid HSE06; DD-PBE0, an unscreened hybrid with a share of 1/ε∞ = 0.089 of exact exchange (with ε∞ from HSE06 in our DFT code); the meta-GGA r²SCAN; or the GGA PBEsol. With less exact exchange a trapped carrier tends to spread further. The cell has 216 sites, on r²SCAN's lattice from our DFT code, with the Γ point alone, a cutoff of 400 eV and the PAW files C and Si_GW. The starting structure and the spin came from an earlier search over sites, shapes and spins, in r²SCAN and HSE06 in our DFT code. HSE06 relaxed it at that spin, aiming at forces under 0.05 eV/Å. Each method was then made self-consistent at that one structure and spin, from HSE06's orbitals. To show the one k-point's error, which is probably smaller in the hybrids, PBEsol was also run on a 2×2×2 Monkhorst–Pack mesh. The contact term includes VASP's perturbative term for the core's polarisation at C, which VASP finds with a GGA's potential in every method. It leaves out the frozen core's polarisation at Si. The calculation is scalar-relativistic, with no spin–orbit coupling, and so has no g shift and no orbital term. It has no vibrations either. Nuclear spins, moments and abundances are from EasySpin's table, after Stone (IAEA INDC(NDS)-0658 and 0650).", "lab_check": "For nuclei other than transition-metal guests' own, the method passed its check against 73 measured couplings of 45 centres: HSE06's median error in a coupling's size was 7%, with 65 within 30%. DD-PBE0's was 7%, r²SCAN's 10% and PBEsol's 19%. HSE06's median error in 16 measured quadrupole couplings' sizes was 8%, and 58 of 71 centres had the point group of their source's model. Signs weren't checked, and many of the measured values were read from abstracts or from others' tables. Another 8 measured centres have no finished calculation.", "known_error": "In tests in HSE06 on a few centres, the largest coupling of the atom with the most spin changed by up to 7% in a cell twice as large (5 centres, in SiC, AlN, Si₃N₄ and HfO₂), by up to 3% with a higher cutoff and finer grids (9 centres), and by under 1% when relaxed further (10). In the first two of those tests, weaker couplings changed by up to 11% and 6%. All of those were at the Γ point. For five more centres in smaller cells of InGaZnO₄, In₂O₃ and ZnO, three of them at a mean-value point, the higher cutoff and finer grids changed none by over 4%. In narrower gaps the spin reaches further, and the errors are larger: for Se⁺ in Si, in PBEsol, 512 sites on a mesh changed the nearest Si's coupling by about 20%, and a weaker one by over a factor of two. Each PAW file was tested on a few small radicals or free ions, against all-electron X2C in PySCF in the same functional, with the coupling's operator by our own code. Each isotope below has VASP's error in a for the worst test with s-like spin, and for the worst with pure p or d spin, whose a comes from polarisation alone, where there was such a test. Those errors are percentages of the all-electron HSE06 value, and a positive one lies on the side away from zero. With p or d spin, much of r²SCAN's and PBEsol's difference from HSE06 in a is this error in the core's treatment, so b and the atoms' spins compare the functionals more fairly. The field gradients weren't tested in that way. Quadrupole couplings of B, Zn, Ga, Ge and In may be somewhat off. Searching 61 defects again, with three times the random moves, found a lower state at 7 of their 183 stable charges (4%).", "definitions": "Couplings are for H = S·A·I, with the state's whole spin S, and include the sign of the isotope's magnetic moment. The isotropic part a is the contact term. The axial part b is half of the dipolar principal value of largest size, so an axial tensor has a + 2b along its axis and a − b across it. At g = 2, 28.0 MHz splits a line by 1 mT. Vzz is the electric field gradient's principal value of largest size, and η is |Vxx − Vyy|/|Vzz|. In the methods other than HSE06, b and Vzz are from the principal values whose axes lie nearest to HSE06's. An atom's spin is the net spin, in electrons, of all the space that is nearer to it than to any other atom, so a vacancy's is shared among its neighbours. The parts by angular momentum are those within its PAW sphere, which misses much of a diffuse orbital and can take in some of a neighbour's. Places are in Å from the defect's middle. They and the axes are in the Cartesian frame of the primitive cell below. A small v is a vacancy.", "notes": ["Another state, with Sz = 0, was relaxed too, and in HSE06 lies 0.02 eV above this one. That one has opposed spins, and so is a mixture of spin states, whose own energies usually lie further apart."], "structure_in_HSE06": {"in_words": "One C lies 0.71 Å from a 4-fold site of Si, with 1 C at 1.42 Å and 2 Si at 1.90 Å. One C lies 0.71 Å from a 4-fold site of Si, with 1 C at 1.42 Å and 2 Si at 1.90 Å. Those two atoms are 1.42 Å apart.", "atoms_as_element_x_y_z_spin": ["C 0.00 0.00 0.71 0.62", "C 0.00 0.00 -0.71 0.62", "Si 1.23 -1.23 -1.49 0.05", "Si 1.23 1.23 1.49 0.05", "Si -1.23 1.23 -1.49 0.05", "Si -1.23 -1.23 1.49 0.05"]}, "spin_on_all_atoms_by_element": {"HSE06": {"C": 1.25, "Si": 0.75}, "DD-PBE0": {"C": 1.13, "Si": 0.86}, "r²SCAN": {"C": 1.21, "Si": 0.79}, "PBEsol": {"C": 0.94, "Si": 1.06}, "PBEsol on the mesh": {"C": 1.03, "Si": 0.97}}, "isotopes": {"¹³C": {"I": "1/2", "γ/2π_MHz/T": 10.708, "natural_abundance_percent": 1.07, "tests_on_radicals": {"with s-like spin": {"all_electron_a_in_HSE06_MHz": 288, "VASP's_error_percent": {"HSE06": 1, "r²SCAN": 9, "PBEsol": 5}}, "with pure p spin": {"all_electron_a_in_HSE06_MHz": 83.2, "VASP's_error_percent": {"HSE06": 5, "r²SCAN": 40, "PBEsol": 19}}, "VASP's_error_in_b_in_HSE06_percent": 3}}, "²⁹Si": {"I": "1/2", "γ/2π_MHz/T": -8.465, "natural_abundance_percent": 4.6832, "tests_on_radicals": {"with s-like spin": {"all_electron_a_in_HSE06_MHz": -416, "VASP's_error_percent": {"HSE06": 1, "r²SCAN": -5, "PBEsol": 2}}, "with pure p spin": {"all_electron_a_in_HSE06_MHz": -145, "VASP's_error_percent": {"HSE06": 3, "r²SCAN": -15, "PBEsol": 8}}, "VASP's_error_in_b_in_HSE06_percent": -1}}}, "about_the_shells": "No symmetry was imposed on the runs. The approximate point group has those of the crystal's operations that keep the nearby atoms within 0.07 Å (0.2 Å in a flexible network, if its bonds match), and the main spins and their couplings within 15%, in HSE06 or on a mesh if one was run. Spins and tensors are averaged over it, since the supercell and its k-point often have less symmetry than the defect. Where they split like nuclei by more than that, the group found is too low. A shell is the nuclei of one element that lie about as far from the defect's middle and whose principal values match within about 5% of the largest, by symmetry or by chance. Its values are their mean, and its place, neighbours and axis are those of one of them. Only the defect's own atoms, those with the most spin and the most strongly coupled are given, and none that lies nearly as close to the defect's image in the next cell. The values are for one frozen structure, whose spin can be gathered on fewer atoms than ESR finds. A real centre that hops or tunnels between like distortions shows their average, and one on another of the host's sites may differ.", "approximate_point_group": "D2d", "shells": [{"nucleus": "¹³C", "count": 2, "role": "the defect's own and the one with the most spin in HSE06", "place_Å": "0.00 0.00 0.71", "neighbours": "1 C at 1.42 Å and 2 Si at 1.90 Å", "spin_on_each_atom": {"HSE06": 0.623, "DD-PBE0": 0.567, "r²SCAN": 0.607, "PBEsol": 0.47, "PBEsol on the mesh": 0.513}, "spin_in_its_sphere_in_HSE06": {"s": 0.017, "p": 0.304}, "isotropic_a_MHz": {"HSE06": 22.9, "DD-PBE0": 17.6, "r²SCAN": 51.2, "PBEsol": 13.7, "PBEsol on the mesh": 15.2}, "core's_part_of_a_in_HSE06_MHz": -32.8, "axial_b_MHz": {"HSE06": 26.6, "DD-PBE0": 24.3, "r²SCAN": 27.5, "PBEsol": 19.6, "PBEsol on the mesh": 21.1}, "principal_values_in_HSE06_MHz": [76.1, -5.21, -2.1], "axis_of_b_in_HSE06": "0.71 -0.71 0.00"}, {"nucleus": "²⁹Si", "count": 4, "place_Å": "1.23 -1.23 -1.49", "from_the_nearest_atom_with_the_most_spin_Å": 1.9, "neighbours": "1 C at 1.90 Å and 3 Si at 2.35 to 2.43 Å", "spin_on_each_atom": {"HSE06": 0.051, "DD-PBE0": 0.055, "r²SCAN": 0.047, "PBEsol": 0.058, "PBEsol on the mesh": 0.061}, "spin_in_its_sphere_in_HSE06": {"s": 0.009, "p": 0.006, "d": 0.013}, "isotropic_a_MHz": {"HSE06": -39.7, "DD-PBE0": -43.0, "r²SCAN": -42.8, "PBEsol": -45.6, "PBEsol on the mesh": -43.0}, "axial_b_MHz": {"HSE06": -3.13, "DD-PBE0": -2.98, "r²SCAN": -2.8, "PBEsol": -2.44, "PBEsol on the mesh": -2.84}, "principal_values_in_HSE06_MHz": [-46.0, -37.5, -35.7], "axis_of_b_in_HSE06": "-0.55 0.55 0.63"}, {"nucleus": "²⁹Si", "count": 8, "place_Å": "-0.02 -2.73 -2.79", "from_the_nearest_atom_with_the_most_spin_Å": 3.43, "neighbours": "4 Si at 2.35 Å", "spin_on_each_atom": {"HSE06": 0.038, "DD-PBE0": 0.041, "r²SCAN": 0.04, "PBEsol": 0.043, "PBEsol on the mesh": 0.042}, "spin_in_its_sphere_in_HSE06": {"s": 0.004, "p": 0.013, "d": 0.001}, "isotropic_a_MHz": {"HSE06": -17.9, "DD-PBE0": -16.8, "r²SCAN": -18.4, "PBEsol": -15.2, "PBEsol on the mesh": -15.1}, "axial_b_MHz": {"HSE06": -2.24, "DD-PBE0": -2.3, "r²SCAN": -2.26, "PBEsol": -2.3, "PBEsol on the mesh": -2.26}, "principal_values_in_HSE06_MHz": [-22.3, -15.8, -15.4], "axis_of_b_in_HSE06": "0.63 0.55 0.54"}, {"nucleus": "²⁹Si", "count": 8, "place_Å": "-4.09 -1.37 4.11", "from_the_nearest_atom_with_the_most_spin_Å": 5.49, "neighbours": "4 Si at 2.35 Å", "spin_on_each_atom": {"HSE06": 0.012, "DD-PBE0": 0.013, "r²SCAN": 0.013, "PBEsol": 0.014, "PBEsol on the mesh": 0.015}, "spin_in_its_sphere_in_HSE06": {"s": 0.001, "p": 0.003}, "isotropic_a_MHz": {"HSE06": -6.31, "DD-PBE0": -6.96, "r²SCAN": -7.02, "PBEsol": -7.75, "PBEsol on the mesh": -5.77}, "axial_b_MHz": {"HSE06": -0.6, "DD-PBE0": -0.59, "r²SCAN": -0.58, "PBEsol": -0.51, "PBEsol on the mesh": -0.71}, "principal_values_in_HSE06_MHz": [-7.5, -5.81, -5.61], "axis_of_b_in_HSE06": "0.59 0.61 -0.53"}, {"nucleus": "²⁹Si", "count": 8, "place_Å": "0.00 5.45 -5.45", "from_the_nearest_atom_with_the_most_spin_Å": 7.22, "neighbours": "4 Si at 2.35 to 2.36 Å", "spin_on_each_atom": {"HSE06": 0.007, "DD-PBE0": 0.008, "r²SCAN": 0.008, "PBEsol": 0.01, "PBEsol on the mesh": 0.008}, "spin_in_its_sphere_in_HSE06": {"s": 0.001, "p": 0.002}, "isotropic_a_MHz": {"HSE06": -3.28, "r²SCAN": -3.71, "PBEsol": -3.78, "PBEsol on the mesh": -2.53}, "axial_b_MHz": {"HSE06": -0.3, "DD-PBE0": -0.35, "r²SCAN": -0.35, "PBEsol": -0.45, "PBEsol on the mesh": -0.41}, "principal_values_in_HSE06_MHz": [-3.88, -3.05, -2.91], "axis_of_b_in_HSE06": "0.78 0.44 -0.44"}, {"nucleus": "²⁹Si", "count": 8, "place_Å": "1.36 6.82 6.80", "from_the_nearest_atom_with_the_most_spin_Å": 9.24, "neighbours": "4 Si at 2.35 to 2.36 Å", "spin_on_each_atom": {"HSE06": 0.003, "DD-PBE0": 0.004, "r²SCAN": 0.004, "PBEsol": 0.005, "PBEsol on the mesh": 0.005}, "spin_in_its_sphere_in_HSE06": {"s": 0.001}, "isotropic_a_MHz": {"PBEsol": -4.73, "PBEsol on the mesh": -1.96}, "axial_b_MHz": {"HSE06": -0.1, "DD-PBE0": -0.1, "r²SCAN": -0.12, "PBEsol": -0.06, "PBEsol on the mesh": -0.19}, "principal_values_in_HSE06_MHz": [-3.23, -2.98, -2.88], "axis_of_b_in_HSE06": "0.85 0.32 0.41"}, {"nucleus": "²⁹Si", "count": 4, "place_Å": "1.38 -1.38 4.15", "from_the_nearest_atom_with_the_most_spin_Å": 3.95, "neighbours": "4 Si at 2.34 to 2.36 Å", "spin_on_each_atom": {"HSE06": -0.001, "DD-PBE0": 0.0, "r²SCAN": -0.001, "PBEsol": 0.002, "PBEsol on the mesh": 0.001}, "spin_in_its_sphere_in_HSE06": {"p": -0.001}, "isotropic_a_MHz": {"HSE06": 1.37, "DD-PBE0": 0.91, "r²SCAN": 1.51, "PBEsol": 0.12, "PBEsol on the mesh": 0.25}, "axial_b_MHz": {"HSE06": -0.16, "DD-PBE0": -0.15, "r²SCAN": -0.19, "PBEsol": -0.14, "PBEsol on the mesh": -0.12}, "principal_values_in_HSE06_MHz": [1.61, 1.45, 1.04], "axis_of_b_in_HSE06": "0.44 -0.44 0.79"}], "zero_field_splitting": {"about": "It's for H = D(Sz² − S(S+1)/3) + E(Sx² − Sy²), and has only the electrons' magnetic dipole interaction, in one spin-polarised determinant. That leaves out spin–orbit coupling, which matters beside heavier atoms, or where two spins share one atom or a diatomic. It isn't corrected for spin contamination, which can change it by tens of per cent. A D or an E under about 150 MHz can be wholly the supercell's, and where E is near D/3, D's sign means little. Unless symmetry makes it zero, a small E beside a large D is rough, and is given only as a bound. It missed its check against 8 measured centres in diamond, SiC and h-BN: HSE06's median error in D's size was 42%, with 6 too large, and PBEsol's was 23%.", "D_MHz": {"HSE06": -493, "DD-PBE0": -383, "r²SCAN": -290, "PBEsol": -256}, "size_of_E_MHz": {"HSE06": 0, "DD-PBE0": 0, "r²SCAN": 0, "PBEsol": 0}, "axis_in_HSE06": "0.00 0.00 1.00"}, "agreement_between_methods": {"about": "Each is against HSE06. The overlap is 1 − Σ|s − s′|/Σ(|s| + |s′|) over all atoms, and is 1 where their spins are the same. The counts and the mean are over the shells above that have a principal value of 5 MHz or more in HSE06, and the mean is of the changes' sizes, in the principal value whose axis lies nearest to that of HSE06's largest.", "DD-PBE0": {"overlap_of_the_atoms'_spins": 0.94, "shells_with_the_same_sign_of_a": "4 of 4", "same_strongest_shell": true, "mean_change_in_the_largest_principal_value_percent": 8}, "r²SCAN": {"overlap_of_the_atoms'_spins": 0.97, "shells_with_the_same_sign_of_a": "4 of 4", "same_strongest_shell": true, "mean_change_in_the_largest_principal_value_percent": 14}, "PBEsol": {"overlap_of_the_atoms'_spins": 0.85, "shells_with_the_same_sign_of_a": "4 of 4", "same_strongest_shell": true, "mean_change_in_the_largest_principal_value_percent": 17}}, "host_crystal": {"space_group": "Fd-3m", "primitive_cell_Å": ["0.0000 2.7221 -2.7221", "-2.7221 -2.7221 0.0000", "0.0000 2.7221 2.7221"], "supercell_matrix": [[-3, -6, -3], [-3, 0, 3], [-3, 0, -3]], "nearest_image_Å": 16.3}, "run_times": ["a rough start in PBEsol or PBEsol+U, an HSE06 relaxation, and the couplings in HSE06 and then in the three other methods, and in PBEsol on a mesh, in VASP (217 atoms): 5,873 s on 32 vCPUs (AMD EPYC).", "a rough start in PBEsol or PBEsol+U and an HSE06 relaxation of the other state, in VASP (217 atoms): 3,016 s on 32 vCPUs (Intel Xeon)."]}